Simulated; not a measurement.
{"formula": "Fe2Cr(PO4)3", "space_group": "R-3c", "property": "a calculation that gave no result", "of": {"calculation": "magnetocrystalline anisotropy", "settings": {"functional": "r2SCAN", "self-consistent": false}}, "method": {"name": "magnetocrystalline anisotropy, for the crystal as relaxed in r²SCAN+U (U = 2.5 eV on Fe and 1 eV on Cr)", "program": "dft"}, "notes": ["The remaining notes are on the crystal's structure and ground state.", "In our tests on oxides, the gap in r²SCAN with a U missed measured ones by 0.5 eV on average, and was about as often too wide as too narrow.", "r²SCAN+U can choose the wrong magnetic order, or give one to a crystal that really has none."], "structure": {"cell": {"a": 8.548, "c": 20.001}, "sites": [["Fe", "12c", 0, 0, 0.1464], ["Cr", "6b", 0, 0, 0], ["P", "18e", 0.2999, 0, 0.25], ["O", "36f", 0.0076, 0.1748, 0.9289], ["O", "36f", 0.0128, 0.2067, 0.3122]], "relaxed_in": "r²SCAN+U (U = 2.5 eV on Fe and 1 eV on Cr)", "starting_structure": "a calculated one from the Materials Project"}, "ground_state": {"method": "r²SCAN+U", "program": "dft", "energy_above_hull_meV_per_atom": 42, "magnetic_order": "antiferromagnetic"}, "notes_on_the_results": {"notes": ["The anisotropy is not settled, since the spins' response to spin–orbit coupling comes out unstable. An unstable response may be the method's fault, or the calculated collinear order may be no minimum."]}, "run_times": {"this_calculation": ["r²SCAN single point with force-theorem magnetic anisotropy, stopped by an error, 3 runs (36 atoms, 3×3×3 k-mesh, spin-polarised): 20 to 46 s each on 16 vCPUs (AMD EPYC), summing to 89 s."]}}